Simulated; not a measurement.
{"formula": "BaLaSi4N7", "space_group": "P6_3mc", "property": "spin–orbit splittings at the band edges", "method": {"name": "r²SCAN with spin–orbit coupling", "program": "dft", "known_error": "In our tests on 11 semiconductors with no atom heavier than tellurium, r²SCAN's split-off energies were typically 5% under the measured ones (in Carrier and Wei, arXiv:cond-mat/0403409), while its gaps are usually too narrow, and its spin splittings have had only one test against measurement (Sakano et al., arXiv:1205.3005)."}, "notes": ["The bands, and so the gap, were made self-consistent with spin–orbit coupling, with no atom moved.", "The remaining notes are on the crystal's structure and ground state.", "The gap in r²SCAN is typically 20 to 30% too narrow, by our tests."], "structure": {"cell": {"a": 6.185, "c": 10.087}, "sites": [["Ba", "2b", "1/3", "2/3", 0], ["La", "2b", "1/3", "2/3", 0.3717], ["Si", "2a", 0, 0, 0.4534], ["Si", "6c", 0.1749, 0.8251, 0.681], ["N", "2a", 0, 0, 0.2638], ["N", "6c", 0.148, 0.852, 0.5144], ["N", "6c", 0.4835, 0.5165, 0.7283]], "relaxed_in": "r²SCAN", "starting_structure": "a guess, made by putting other elements into another crystal's structure, and relaxing or resizing it with learned potentials"}, "values": {"r²SCAN_gap_without_the_coupling_eV": 2.96, "r²SCAN_gap_with_the_coupling_eV": 2.96, "valence_top_at": "M", "conduction_bottom_at": "Γ", "valence_spin_splitting_meV": 0, "valence_spin_splitting_coefficient_α_eV_Å": "under 0.05", "conduction_spin_splitting_meV": 0, "conduction_spin_splitting_coefficient_α_eV_Å": "under 0.05"}, "ground_state": {"method": "r²SCAN", "program": "dft", "energy_above_hull_meV_per_atom": 88, "magnetic_order": "none"}, "notes_on_the_results": {"notes": ["Without the coupling, neither edge is a threefold level that lies clear of the other bands, so no split-off energy is given.", "Spins at the valence edge: the band's two branches lie within 1 meV of each other. Near M they have no splitting that is linear in k, or one with a coefficient under 0.05 eV Å.", "Spins at the conduction edge: the band's two branches lie within 1 meV of each other. Near Γ they have no splitting that is linear in k, or one with a coefficient under 0.05 eV Å. The fit gives about 0.016, which is too small to be resolved here."]}, "run_times": {"this_property": ["r²SCAN+SOC single point with band energies (26 atoms, 48 k-points, with a search for the band edges over many further k-points): 56 s on 16 vCPUs (AMD EPYC)."]}}